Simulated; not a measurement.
{"property": "core-level binding energies and their shifts (XPS)", "surface": "α-cristobalite SiO₂(101) with 4.9 single silanols per nm²", "species": "Sn(iPr)(NMe2)3 (tris(dimethylamido)(isopropyl)tin), after a reaction on the surface. It has become C9H27N3Sn (with H2 from the slab, bonded to the surface's O). Within the slab 2 O–H bonds opened.", "structure_from": "r²SCAN+rVV10 in our DFT code relaxed it, after a search with a learned potential. That search was for the whole adsorbate and met this product on the way, so other products may lie lower, and the barrier to it wasn't calculated. In that functional it lies at -2.02 eV from the clean slab and the free adsorbate.", "series": ["Core levels of the products of the adsorption of compounds of Sn on α-cristobalite SiO₂(101) with 4.9 single silanols per nm², changing the ligands", "Core levels of the products of the adsorption of Sn(iPr)(NMe2)3 on the metals, nitrides and oxides that meet in selective deposition, changing the surface"], "slab": "The slab was cut from the bulk crystal, with two sheets of tetrahedra. Its lowest layers are held at the bulk's places, and their cut bonds are capped with H. Its top was annealed with the learned potential PET-MAD-S 1.6, and r²SCAN+rVV10 then chose among several forms. Here its cell has 64 O, 32 Si, 41 H, Sn, 9 C and 3 N in all, on 1.63 nm², which makes 0.61 of the added species per nm².", "definition": "A binding energy is the energy that takes one electron out of that atom's core shell, with the other electrons relaxed and the nuclei held, as in the main line of an X-ray photoelectron spectrum (XPS). It counts from the clean face's vacuum level, with the substrate's own lines held where they are on the clean face, as spectra are aligned in practice. A measured spectrum counts from the sample's Fermi level, and so lies several eV lower, so it's the distances between the lines here, the substrate's included, that compare with one. A shift is this line less the other, so that a positive one is a higher binding energy. Its initial-state part is the change in the depth of the shell's Kohn–Sham level without a hole, and its final-state part is the rest, which is negative where the hole is better screened. Satellites, multiplets and vibrations are left out.", "method": "Plane-wave PAW DFT in VASP 6.6.1, in r²SCAN, HSE06 and PBEsol, all on that one structure, with a cutoff of 450 eV, real-space projectors, Gaussian smearing of 0.05 eV, the Γ point, and the Coulomb kernel cut off across the vacuum. The PAW files are O, Si_GW, H, Sn_d, C and N_GW. Each energy is the difference of two self-consistent total energies, with and without the hole (ΔSCF). The hole is spherical and has no spin, and the rest of the core is frozen. The runs have no spin. The electron leaves the slab. Our own classical correction turns the thin slab, with a hole in every cell, into a thick solid with one hole. It treats the hole as a charge in a layered dielectric (after Komsa and Pasquarello, Phys. Rev. Lett. 110, 095505, 2013), whose permittivity is the slab's own answer to a field in r²SCAN. With a hole the bands' fillings are held, with few or no empty bands, so VASP's warnings of too few bands and of their order are expected. The energy is minimised until a step gains under 3 meV, or for at most 16 steps (twice, if those still gain over 30), in PBEsol from the ground state's orbitals, and then in each other functional from the last one's. That aims at the state which grows out of the ground state, though where the hole pulls an empty level down, electrons can drift into it. Charges are Bader's, from critic2, and count the hole's own. They're only a rough guide to a shift, since a hole makes its atom's basin swell, and the border between two atoms of one element moves easily. So a species' gain of Bader electrons overstates what the hole draws from the slab, most of all where its atom is bonded to the surface. A bond here is a distance within about 0.4 Å of the sum of two covalent radii.", "scale": "The calculation gives only differences, so each functional is made to match one measured line of each element, which no shift depends on: Sn 3d5/2 at 484.9 eV from the Fermi level in white tin (as given by the X-Ray Data Booklet), with HSE06 made to match r²SCAN on SnMe4 gas instead; N 1s at 405.52 eV in NH3 gas (as given by Jana and Herbert, 2023); C 1s at 290.84 eV in CH4 gas (as given by Wang and Chong, 2025); O 1s at 539.9 eV in H2O gas (as given by Ozaki et al., 2016); Si 2p3/2 at 107.1 eV in SiH4 gas (our estimate from the 107.3 eV that Ozaki et al., 2016 give for Si 2p, which we take for the doublet's centre). ", "known_errors": "Our lab check was on OH, water and small molecules on oxides, half of them on TiO₂. r²SCAN missed 14 measured shifts between two lines of one element in one sample by 0.30 eV on average, or 11% of their mean size (HSE06 by 0.31 eV and PBEsol by 0.29 eV), and by 1.1 at most, and had the right sign in 14 of the 14 of 0.2 eV or more. It missed 4 distances between lines of unlike elements by 0.34 eV on average, or 0.16% (HSE06 by 0.26 eV and PBEsol by 0.53 eV), and by 0.5 at most. That met our own marks. It had no case like this one, with such a species on this sort of substrate, so these values' errors may be larger. The scale of Sn is set in a metallic crystal, and carries over to other materials less well. On such scales r²SCAN's binding energies of gases were off from measurements by -0.1 to +0.1 eV for Sn, -1.2 to -0.3 eV for Ti, -1.1 to -0.3 eV for Cr, +0.3 to +0.4 eV for Fe and +0.2 to +0.9 eV for Co (at most 0.3%), and no other element was tested. A distance between such a line and another element's has that error too, and shifts between like compounds should be surer. On the molecules by which we chose the PAW files, r²SCAN's shifts differed on average from those of all-electron PySCF, whose whole core relaxes, by 0.03 eV for Sn (1%; 5 molecules; 0.17 eV in the final-state part alone), 0.04 eV for N (1%; 8 molecules; 0.02 eV in the final-state part alone), 0.05 eV for C (1%; 10 molecules; 0.03 eV in the final-state part alone), 0.03 eV for O (2%; 8 molecules; 0.05 eV in the final-state part alone) and 0.18 eV for Si (7%; 6 molecules; 0.11 eV in the final-state part alone). In tests on a few insulators and semiconductors, a line moved by 0.03 eV on average and 0.16 at most with the holes twice as far apart, at the same coverage (21 holes, in PBEsol); by 0.03 eV on average and 0.10 at most with a thicker slab (9 holes, in PBEsol); by 0.01 eV on average and 0.08 at most with a finer k-mesh (15 holes, in PBEsol); by 0.03 eV on average and 0.13 at most with a cutoff of 600 eV and exact projectors (9 holes, in r²SCAN). Between our thin slabs of one compound, the distance of the substrate's own lines from each other varies by up to about 0.4 eV (0.7 in SrTiO₃). No shift of a surface species from a free molecule was checked against measurements, and such a one also has the error of the face's vacuum level. The lines are for this coverage, and include the field of the species in the other cells. In three PBEsol tests outside metals, a quarter of the coverage moved a line by 0.14 to 0.37 eV, or 14 to 27% of the species' change to the vacuum level. A line also depends on its structure: bonds 0.02 Å shorter moved one molecule's Hf 4f by 0.22 eV.", "substrate": {"about": "Its own lines are of a hole on one atom near the clean slab's middle, which is only 4 Å under its outermost atoms, moved by their initial-state shifts to the mean of that element's atoms there.", "binding_energy_eV": {"Si 2p3/2": {"r²SCAN": 108.64, "HSE06": 108.69, "PBEsol": 108.4}, "O 1s": {"r²SCAN": 537.97, "HSE06": 537.95, "PBEsol": 537.94}}, "electronic_permittivity_in_the_slab's_middle_in_r²SCAN": 2.2, "change_of_the_vacuum_level_from_the_clean_face's_in_r²SCAN_eV": -1.31}, "lines": [{"line": "Sn 3d5/2", "atom": "Sn1", "which_is": "Sn in C9H27N3Sn, bonded to 3 N and C, and to O of the surface", "atoms_like_it_with_itself": 1, "bond_lengths_ang": {"N": [2.08, 2.2, 2.3], "C": [2.18], "surface O": [2.05]}, "height_over_the_clean_face's_outermost_heavy_atom_ang": 2.0, "binding_energy_eV": {"r²SCAN": 492.62, "HSE06": 492.77, "PBEsol": 492.38}, "shifts": [{"from": "free Sn(iPr)(NMe2)3's Sn bonded to 3 N and C", "eV": {"r²SCAN": 1.36, "HSE06": 1.43, "PBEsol": 1.25}, "initial-state_part_in_r²SCAN_eV": 1.92, "final-state_part_in_r²SCAN_eV": -0.56}], "in_r²SCAN": {"bader_charge_without_and_with_the_hole_e": [2.02, 2.19], "species'_gain_of_bader_electrons_with_the_hole": 0.14, "correction_for_the_hole's_images_already_included_eV": 2.29}}, {"line": "N 1s", "atom": "N2", "which_is": "N in C9H27N3Sn, bonded to H, 2 C and Sn", "atoms_like_it_with_itself": 1, "bond_lengths_ang": {"H": [1.07], "C": [1.48, 1.48], "Sn": [2.2]}, "hydrogen_bonds": ["donated to O, 1.60 Å from the H"], "height_over_the_clean_face's_outermost_heavy_atom_ang": 1.7, "binding_energy_eV": {"r²SCAN": 405.72, "HSE06": 405.82, "PBEsol": 405.78}, "shifts": [{"from": "free Sn(iPr)(NMe2)3's N bonded to 2 C and Sn", "eV": {"r²SCAN": 2.59, "HSE06": 2.63, "PBEsol": 2.47}, "initial-state_part_in_r²SCAN_eV": 2.97, "final-state_part_in_r²SCAN_eV": -0.38}], "in_r²SCAN": {"bader_charge_without_and_with_the_hole_e": [-1.24, -1.21], "species'_gain_of_bader_electrons_with_the_hole": 0.13, "correction_for_the_hole's_images_already_included_eV": 2.26}}, {"line": "N 1s", "atom": "N3", "which_is": "N in C9H27N3Sn, bonded to H, 2 C and Sn", "atoms_like_it_with_itself": 1, "bond_lengths_ang": {"H": [1.02], "C": [1.47, 1.48], "Sn": [2.3]}, "height_over_the_clean_face's_outermost_heavy_atom_ang": 1.6, "binding_energy_eV": {"r²SCAN": 406.28, "HSE06": 406.38, "PBEsol": 406.27}, "shifts": [{"from": "free Sn(iPr)(NMe2)3's N bonded to 2 C and Sn", "eV": {"r²SCAN": 3.14, "HSE06": 3.2, "PBEsol": 2.96}, "initial-state_part_in_r²SCAN_eV": 3.39, "final-state_part_in_r²SCAN_eV": -0.25}], "in_r²SCAN": {"bader_charge_without_and_with_the_hole_e": [-1.21, -1.23], "species'_gain_of_bader_electrons_with_the_hole": 0.09, "correction_for_the_hole's_images_already_included_eV": 2.27}}, {"line": "C 1s", "atom": "C4", "which_is": "C in C9H27N3Sn, bonded to 3 H and N", "atoms_like_it_with_itself": 6, "bond_lengths_ang": {"H": [1.09, 1.1, 1.1], "N": [1.45]}, "height_over_the_clean_face's_outermost_heavy_atom_ang": 4.8, "binding_energy_eV": {"r²SCAN": 291.79, "HSE06": 291.84, "PBEsol": 291.73}, "shifts": [{"from": "free Sn(iPr)(NMe2)3's C bonded to 3 H and N", "eV": {"r²SCAN": 0.96, "HSE06": 0.99, "PBEsol": 0.92}, "initial-state_part_in_r²SCAN_eV": 1.51, "final-state_part_in_r²SCAN_eV": -0.55}], "in_r²SCAN": {"bader_charge_without_and_with_the_hole_e": [0.37, -0.74], "species'_gain_of_bader_electrons_with_the_hole": 0.08, "range_of_the_like_atoms'_initial-state_shifts_from_this_one_eV": [-0.03, 0.4], "correction_for_the_hole's_images_already_included_eV": 2.46}}, {"line": "N 1s", "atom": "N5", "which_is": "N in C9H27N3Sn, bonded to 2 C and Sn", "atoms_like_it_with_itself": 1, "bond_lengths_ang": {"C": [1.44, 1.45], "Sn": [2.08]}, "height_over_the_clean_face's_outermost_heavy_atom_ang": 4.0, "binding_energy_eV": {"r²SCAN": 403.97, "HSE06": 404.04, "PBEsol": 404.08}, "shifts": [{"from": "free Sn(iPr)(NMe2)3's N bonded to 2 C and Sn", "eV": {"r²SCAN": 0.84, "HSE06": 0.86, "PBEsol": 0.78}, "initial-state_part_in_r²SCAN_eV": 1.39, "final-state_part_in_r²SCAN_eV": -0.55}], "in_r²SCAN": {"bader_charge_without_and_with_the_hole_e": [-1.28, -1.19], "species'_gain_of_bader_electrons_with_the_hole": 0.09, "correction_for_the_hole's_images_already_included_eV": 2.4}}, {"line": "C 1s", "atom": "C6", "which_is": "C in C9H27N3Sn, bonded to H, 2 C and Sn", "atoms_like_it_with_itself": 1, "bond_lengths_ang": {"H": [1.09], "C": [1.52, 1.53], "Sn": [2.18]}, "height_over_the_clean_face's_outermost_heavy_atom_ang": 1.9, "binding_energy_eV": {"r²SCAN": 290.42, "HSE06": 290.53, "PBEsol": 290.51}, "shifts": [{"from": "free Sn(iPr)(NMe2)3's C bonded to H, 2 C and Sn", "eV": {"r²SCAN": 0.48, "HSE06": 0.5, "PBEsol": 0.43}, "initial-state_part_in_r²SCAN_eV": 1.08, "final-state_part_in_r²SCAN_eV": -0.6}], "in_r²SCAN": {"bader_charge_without_and_with_the_hole_e": [-0.29, -1.15], "species'_gain_of_bader_electrons_with_the_hole": 0.11, "correction_for_the_hole's_images_already_included_eV": 2.27}}, {"line": "C 1s", "atom": "C7", "which_is": "C in C9H27N3Sn, bonded to 3 H and C", "atoms_like_it_with_itself": 2, "bond_lengths_ang": {"H": [1.09, 1.09, 1.09], "C": [1.53]}, "height_over_the_clean_face's_outermost_heavy_atom_ang": 1.4, "binding_energy_eV": {"r²SCAN": 290.43, "HSE06": 290.46, "PBEsol": 290.37}, "shifts": [{"from": "free Sn(iPr)(NMe2)3's C bonded to 3 H and C", "eV": {"r²SCAN": 0.0, "HSE06": 0.01, "PBEsol": -0.06}, "initial-state_part_in_r²SCAN_eV": 0.73, "final-state_part_in_r²SCAN_eV": -0.73}], "in_r²SCAN": {"bader_charge_without_and_with_the_hole_e": [0.03, -1.13], "species'_gain_of_bader_electrons_with_the_hole": 0.07, "range_of_the_like_atoms'_initial-state_shifts_from_this_one_eV": [0.0, 0.32], "correction_for_the_hole's_images_already_included_eV": 2.24}}, {"line": "O 1s", "atom": "O8", "which_is": "surface O bonded to Si, and to Sn of the species", "atoms_like_it_with_itself": 1, "bond_lengths_ang": {"Si": [1.59], "species Sn": [2.05]}, "height_over_the_clean_face's_outermost_heavy_atom_ang": 0.0, "binding_energy_eV": {"r²SCAN": 536.3, "HSE06": 536.27, "PBEsol": 536.33}, "shifts": [{"from": "the substrate's own line", "eV": {"r²SCAN": -1.67, "HSE06": -1.68, "PBEsol": -1.61}, "initial-state_part_in_r²SCAN_eV": -0.94, "final-state_part_in_r²SCAN_eV": -0.73}], "in_r²SCAN": {"bader_charge_without_and_with_the_hole_e": [-1.5, -0.86], "correction_for_the_hole's_images_already_included_eV": 2.16}}, {"line": "O 1s", "atom": "O9", "which_is": "surface O bonded to Si", "atoms_like_it_with_itself": 1, "bond_lengths_ang": {"Si": [1.58]}, "hydrogen_bonds": ["accepted from O, 1.77 Å from the H", "accepted from N, 1.60 Å from the H"], "height_over_the_clean_face's_outermost_heavy_atom_ang": -0.4, "binding_energy_eV": {"r²SCAN": 535.25, "HSE06": 535.18, "PBEsol": 535.37}, "shifts": [{"from": "the substrate's own line", "eV": {"r²SCAN": -2.72, "HSE06": -2.77, "PBEsol": -2.57}, "initial-state_part_in_r²SCAN_eV": -2.04, "final-state_part_in_r²SCAN_eV": -0.68}], "in_r²SCAN": {"bader_charge_without_and_with_the_hole_e": [-1.54, -0.86], "correction_for_the_hole's_images_already_included_eV": 2.1}}], "agreement_of_the_functionals": {"shifts_whose_sign_they_agree_on": 8, "shifts_whose_sign_they_disagree_on": 0, "other_shifts_within_0.1_eV_of_zero_in_one_or_more": 1, "their_mean_span": "0.13 eV, or 8% of the shifts' mean size"}, "clean_face's_top_atoms'_binding_energies_in_r²SCAN_eV": ["O bonded to H and Si, 0.3 Å deep: 538.52", "O bonded to 2 Si, 1.3 Å deep: 538.13", "O bonded to 2 Si, 1.9 Å deep: 538.04", "O bonded to 2 Si, 2.9 Å deep: 537.98"], "structure": {"about": "In Å, with z along the outward normal. The atoms with lines are numbered, and the rest of the species and the slab's nearest atoms follow.", "cell_ang": [[12.857, 0.0, 0.0], [-2.052, 12.692, 0.0], [0.0, 0.0, 24.0]], "atoms": ["Sn1 0.00 0.00 0.00", "N2 -2.06 -0.72 -0.30", "N3 1.82 -1.34 -0.38", "C4 1.10 0.02 2.81", "N5 0.00 -0.50 2.02", "C6 0.35 2.14 -0.15", "C7 -0.97 2.74 -0.64", "O8 0.02 -0.33 -2.03", "O9 -3.48 -0.16 -2.42", "H -2.41 -0.36 -1.25", "H 1.56 -1.70 -1.30", "C 0.88 2.90 1.05", "H -1.72 2.77 0.15", "H -0.81 3.77 -0.97", "H -1.39 2.21 -1.50", "H 1.08 2.19 -0.97", "H 0.26 2.75 1.94", "H 0.88 3.97 0.83", "H 1.90 2.63 1.31", "C -3.08 -0.26 0.65", "C -2.10 -2.19 -0.51", "H -4.06 -0.62 0.32", "H -2.88 -0.62 1.66", "H -3.10 0.83 0.66", "H -3.10 -2.46 -0.88", "H -1.37 -2.47 -1.26", "H -1.90 -2.73 0.41", "C 2.02 -2.46 0.55", "C 3.04 -0.52 -0.55", "H 2.18 -2.08 1.55", "H 2.88 -3.06 0.24", "H 1.12 -3.09 0.55", "H 2.88 0.22 -1.34", "H 3.90 -1.14 -0.81", "H 3.26 -0.01 0.39", "C -0.60 -1.62 2.70", "H -1.00 -1.31 3.68", "H 0.11 -2.44 2.89", "H -1.44 -2.04 2.14", "H 1.66 0.78 2.27", "H 0.73 0.49 3.74", "H 1.81 -0.77 3.12", "Si -3.62 -1.04 -3.72", "Si 0.20 0.43 -3.41", "H -3.73 1.58 -2.24", "H 1.46 -3.92 -2.02", "O 3.65 -3.53 -2.05", "O 1.45 1.48 -3.32", "O -1.12 1.29 -3.80", "O 0.51 -3.84 -2.21", "O -3.88 2.57 -2.14", "O -3.04 -0.19 -5.01", "O 0.47 -0.65 -4.60", "O 2.61 -1.89 -3.73", "O -5.13 -1.57 -4.08", "O -2.80 -2.47 -3.74", "H 4.02 -4.42 -1.97", "O -2.30 4.49 -3.32", "O 5.21 -1.73 -3.32", "Si 3.95 -2.74 -3.46", "Si -2.27 1.23 -4.94", "O 3.98 1.63 -3.90", "Si -3.55 3.46 -3.46", "O 0.23 4.77 -3.93", "O -1.46 -4.65 -3.84", "Si 0.12 -4.38 -3.71"]}, "run_times": ["the ground state of a slab in VASP, in PBEsol and then r²SCAN and then HSE06, with its answer to a field (150 atoms): 1,642 s on 16 vCPUs (AMD EPYC).", "a core hole of a slab in VASP, in PBEsol and then r²SCAN and then HSE06, 9 runs (150 atoms): 804 to 1,344 s each on 16 vCPUs (AMD EPYC, Intel Xeon)."]}